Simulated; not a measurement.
{"formula": "Y4O4Se3", "space_group": "Amm2", "property": "orbital make-up of the electronic states", "method": {"name": "r²SCAN, with Löwdin's projections of the states", "program": "our DFT code", "known_error": "In our tests on 61 crystals, our DFT code and VASP agreed within 0.05 eV on a centre and 1 point on a share nine times in ten, but another choice of orbitals often changes a share by 10 to 60% of itself, and typically moves a centre by 0.1 eV, or by 0.3 for an early metal's d and 0.7 for a metal's p."}, "notes": ["Our DFT code projects the states on free atoms' orbitals, made orthogonal by Löwdin's method, and our own script averages over energy, so counts and shares are approximate.", "A shell's centre is the mean energy of the middle 80% of its filled states, over all its element's atoms, and its marks are the means around their 10% and 90% points. Its count includes its share of the bonds, so a formally empty shell has one too.", "What a shell has below the lowest energy that is counted, as in the 2s bands of N, O and F, is left out, so its count can be short.", "Energies are from the valence-band top, and states are counted down to −12 eV. A shell may have gaps between its marks, so its centre is a mean and needn't be a level. Weight in a distant band can pull a mark far out, and the centre too.", "The shares of the highest filled and the lowest empty state are means over any states that are degenerate with them. Those within 0.3 eV can differ, since a flatter band nearby can outweigh that state.", "The rest of the states lies in shells that aren't named, such as most elements' outer s, or in no orbital, as between the atoms. Most metals' empty p shells aren't projected on, so their neighbours' counts and shares take in part of that weight.", "The d shell of Y is wide enough to take in part of the neighbours' states, so its weight in the filled states can be too high.", "These states are calculated without spin–orbit coupling, which would split Se 4p.", "The remaining notes are on the crystal's structure and ground state.", "The gap in r²SCAN is typically 20 to 30% too narrow, by our tests."], "values": {"filled_shells": {"Y 4d": {"electrons_per_atom": 1.3, "centre_eV": -3.84, "lower_mark_eV": -5.1, "upper_mark_eV": -1.8}, "O 2p": {"electrons_per_atom": 4.9, "centre_eV": -3.69, "lower_mark_eV": -4.8, "upper_mark_eV": -2.4}, "Se 4p": {"electrons_per_atom": 4.5, "centre_eV": -2.61, "lower_mark_eV": -4.9, "upper_mark_eV": -0.9}}, "shares_within_0.3_eV_of_the_valence_band_top_percent": {"Se 4p": 86, "Y 4d": 8, "O 2p": 2, "the rest": 4}, "shares_within_0.3_eV_of_the_conduction_band_bottom_percent": {"Se 4p": 74, "Y 4d": 11, "O 2p": 1, "the rest": 13}, "shares_of_the_highest_filled_state_percent": {"Se 4p": 90, "Y 4d": 7, "O 2p": 3, "the rest": 1}, "shares_of_the_lowest_empty_state_percent": {"Se 4p": 72, "Y 4d": 11, "O 2p": 1, "the rest": 17}}, "structure": {"cell": {"a": 8.306, "b": 3.843, "c": 12.414}, "sites": [["Y", "2a", 0, 0, 0], ["Y", "2b", 0.5, 0, 0.016], ["Y", "4c", 0.2378, 0, 0.676], ["O", "2a", 0, 0, 0.5861], ["O", "2b", 0.5, 0, 0.6126], ["O", "4c", 0.2451, 0, 0.0816], ["Se", "2a", 0, 0, 0.3105], ["Se", "4c", 0.3521, 0, 0.3504]], "relaxed_in": "r²SCAN", "starting_structure": "a calculated one from the Alexandria database"}, "ground_state": {"method": "r²SCAN", "program": "our DFT code", "energy_above_hull_meV_per_atom": 1, "magnetic_order": "none"}, "run_times": {"this_property": ["Our DFT code, r²SCAN single point with density of states (11 atoms, 147 k-points, 1,575-point k-mesh for the density of states): 35 s on 16 vCPUs (AMD EPYC)."]}}